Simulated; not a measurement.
{"material": "amorphous Hf₀.₉Zn₀.₁O₁.₆₃N₀.₁₈ on GaN", "family": "amorphous insulators on GaN and silicon carbide", "design": {"channel": "GaN", "host": "Hf", "guest": "Zn", "share": 0.1, "nitrogen": 0.1}, "what": "one cell of amorphous Hf₀.₉Zn₀.₁O₁.₆₃N₀.₁₈", "formula": "Hf33Zn4N6O61", "method": "Quenched from the melt with the learned potential PET-MAD, which also gave the vibrations, and relaxed with its cell in r²SCAN (our DFT code). The gap with vibrations is from one snapshot, so its difference from the gap at rest is noisy. A gap is at Γ. It passes over one filled level for every 20 anions, and up to as many empty ones that are spread over fewer than ten atoms. The optical permittivity is from r²SCAN in VASP.", "check_against_measurements": {"summary": "Barriers for holes were compared with 18 photoemission values from three groups, mostly of simple oxides on GaN. A change of insulator within one group's values was 0.63 eV off, against 1.03 eV for predicting no change, but among the metal oxides alone it was hardly better than predicting no change. Barriers for electrons failed the same check (1.6 eV off, no better than no change), and oxynitrides, the interface's own dipole and the other properties are unchecked.", "properties": {"barrier for holes": {"bar": "missed, with an error in a change of 0.63 eV, where 0.5 was allowed and predicting no change gives 1.03", "least_change_taken_as_resolved": "0.65 eV"}}, "failed": {"barrier for electrons": "an error in a change of 1.63 eV, against a bar of 0.50 and 1.60 for predicting no change"}}, "known_limit": "Against 12 measured cases on GaN and SiC, ten of this method's conduction edges were within about 0.8 eV, as often high as low. MgO's was about 3 eV too low, and that of an oxide of Al and Ti 1.5 eV too high. So a change in the barrier for electrons between insulators was no better than predicting none.", "caveats": ["By our own rule, a cell is partly crystallised if its cations' strongest Bragg peak is over half a perfect crystal's. Glassy ones have 0.15 to 0.4 of it, and some lie between.", "The hybrid's gaps of these glasses can miss those of real films by about 2 eV either way. Silica's is 9.9 eV against a measured 8.9 (Afanas'ev and Stesmans, 2000), and MgO's barriers on GaN are 2.3 eV for holes and 0.1 for electrons, against a measured 1.2 and 2.8 (Supardan and colleagues, 2019)."], "quench_ps": 13.8, "partly_crystallised": false, "density_g_cm3": 8.996, "optical_permittivity_zz": 4.347, "gap_ev": {"r2scan": 3.976, "hse06": 4.922, "dielectric_dependent_pbe0": 5.495, "dielectric_dependent_pbe0_with_vibrations": 4.98}, "cations": {"Hf": {"anions_around": 6.212, "median_bond_angstrom": 2.106}, "Zn": {"anions_around": 4.25, "median_bond_angstrom": 1.992}}, "largest_force_left_ev_angstrom": 0.042, "structure_from_learned_potential": {"lattice_angstrom": [[11.072, 0.0, 0.0], [0.0, 11.072, 0.0], [0.0, 0.0, 11.072]], "sites_fractional": [["Hf", 0.3273, 0.7257, 0.4099], ["Hf", 0.3866, 0.5329, 0.64], ["O", 0.2347, 0.6152, 0.5703], ["O", 0.6337, 0.8344, 0.8633], ["O", 0.1051, 0.6834, 0.7826], ["O", 0.8978, 0.8723, 0.6693], ["N", 0.5101, 0.1486, 0.5198], ["Hf", 0.2786, 0.3981, 0.272], ["O", 0.2414, 0.5628, 0.3363], ["Zn", 0.1946, 0.253, 0.78], ["Hf", 0.5733, 0.0332, 0.1224], ["O", 0.0761, 0.996, 0.5901], ["Zn", 0.7628, 0.4729, 0.7089], ["Hf", 0.8374, 0.8256, 0.0929], ["Hf", 0.0593, 0.7952, 0.6355], ["Hf", 0.6016, 0.3372, 0.1829], ["O", 0.4078, 0.9575, 0.0902], ["O", 0.5186, 0.074, 0.9375], ["O", 0.9864, 0.594, 0.0254], ["O", 0.8621, 0.9927, 0.1415], ["O", 0.8071, 0.6911, 0.223], ["Hf", 0.0837, 0.7816, 0.9399], ["Hf", 0.5606, 0.9717, 0.7769], ["O", 0.4398, 0.2943, 0.841], ["Hf", 0.4298, 0.1538, 0.3571], ["O", 0.3152, 0.4209, 0.0974], ["O", 0.3886, 0.9349, 0.7857], ["Hf", 0.0717, 0.845, 0.3126], ["O", 0.5307, 0.0071, 0.3026], ["O", 0.9431, 0.2083, 0.4497], ["O", 0.608, 0.1631, 0.7364], ["O", 0.2223, 0.8886, 0.9977], ["O", 0.5293, 0.4049, 0.604], ["O", 0.6284, 0.923, 0.6225], ["Hf", 0.8464, 0.4748, 0.9933], ["O", 0.9239, 0.4798, 0.3922], ["Hf", 0.3244, 0.022, 0.9355], ["Hf", 0.6139, 0.6899, 0.2001], ["O", 0.4861, 0.1928, 0.1832], ["O", 0.0312, 0.0176, 0.3418], ["N", 0.6873, 0.1863, 0.0736], ["N", 0.2295, 0.7813, 0.2553], ["Hf", 0.8622, 0.3326, 0.3227], ["Hf", 0.1034, 0.6159, 0.1655], ["O", 0.7058, 0.6289, 0.7569], ["O", 0.4383, 0.3471, 0.3477], ["O", 0.9128, 0.8398, 0.4261], ["Hf", 0.3424, 0.7853, 0.114], ["O", 0.874, 0.0786, 0.9073], ["O", 0.4049, 0.8771, 0.4976], ["O", 0.6554, 0.8625, 0.1231], ["O", 0.2964, 0.1295, 0.6891], ["O", 0.0281, 0.662, 0.3321], ["Hf", 0.0781, 0.5044, 0.7767], ["O", 0.0381, 0.2011, 0.7378], ["Hf", 0.6108, 0.2527, 0.9106], ["Hf", 0.8426, 0.6672, 0.4062], ["O", 0.5904, 0.5147, 0.2581], ["N", 0.1939, 0.4051, 0.8834], ["O", 0.4874, 0.6835, 0.0535], ["Hf", 0.8681, 0.1564, 0.0667], ["O", 0.4582, 0.6005, 0.4819], ["O", 0.2156, 0.2315, 0.2034], ["Hf", 0.3776, 0.4424, 0.9291], ["O", 0.7136, 0.6105, 0.0194], ["O", 0.3032, 0.3763, 0.6478], ["O", 0.541, 0.3905, 0.0217], ["O", 0.9782, 0.652, 0.5596], ["O", 0.9113, 0.4986, 0.8186], ["Hf", 0.1396, 0.3146, 0.0428], ["Hf", 0.5887, 0.9106, 0.4485], ["Hf", 0.9086, 0.0109, 0.4864], ["Zn", 0.797, 0.7755, 0.7725], ["O", 0.966, 0.2213, 0.2183], ["O", 0.6848, 0.3071, 0.3709], ["O", 0.8982, 0.8092, 0.9232], ["O", 0.8403, 0.0947, 0.6405], ["N", 0.2639, 0.1011, 0.4164], ["O", 0.4559, 0.7501, 0.2741], ["O", 0.2141, 0.1623, 0.9534], ["O", 0.6695, 0.7665, 0.3835], ["O", 0.9635, 0.3132, 0.9983], ["Hf", 0.6944, 0.1793, 0.5632], ["Hf", 0.9683, 0.0397, 0.765], ["Hf", 0.5882, 0.6601, 0.8928], ["Hf", 0.5863, 0.4718, 0.442], ["O", 0.7253, 0.5602, 0.4942], ["O", 0.1005, 0.4388, 0.1781], ["O", 0.0578, 0.4286, 0.6183], ["O", 0.7784, 0.3334, 0.6083], ["N", 0.4376, 0.575, 0.8135], ["O", 0.1755, 0.8287, 0.4865], ["Hf", 0.4338, 0.2493, 0.6584], ["Hf", 0.109, 0.1828, 0.343], ["O", 0.7321, 0.376, 0.8763], ["O", 0.2183, 0.6662, 0.032], ["Hf", 0.2661, 0.9981, 0.5598], ["O", 0.7355, 0.0421, 0.4371], ["Hf", 0.0945, 0.5263, 0.4666], ["Zn", 0.9495, 0.2881, 0.6161], ["O", 0.0215, 0.8025, 0.1339], ["O", 0.788, 0.3919, 0.161], ["O", 0.0957, 0.9086, 0.8034], ["O", 0.1508, 0.3541, 0.4045]]}, "structure_after_r2scan": {"lattice_angstrom": [[10.939, 0.086, -0.328], [0.086, 11.049, -0.621], [-0.328, -0.621, 11.059]], "sites_fractional": [["Hf", 0.3399, 0.7257, 0.4023], ["Hf", 0.3996, 0.5696, 0.6519], ["O", 0.2373, 0.6562, 0.6205], ["O", 0.6169, 0.8574, 0.8443], ["O", 0.0836, 0.7047, 0.8096], ["O", 0.9299, 0.8581, 0.7161], ["N", 0.5092, 0.1714, 0.5008], ["Hf", 0.2786, 0.4003, 0.2873], ["O", 0.2403, 0.5602, 0.3871], ["Zn", 0.2163, 0.2644, 0.7981], ["Hf", 0.5859, 0.0161, 0.0949], ["O", 0.0819, 0.9946, 0.5921], ["Zn", 0.7148, 0.4594, 0.7296], ["Hf", 0.8226, 0.7938, 0.0947], ["Hf", 0.095, 0.79, 0.6444], ["Hf", 0.6047, 0.3274, 0.1883], ["O", 0.4278, 0.9176, 0.0375], ["O", 0.4888, 0.0784, 0.9158], ["O", 0.9882, 0.5647, 0.0251], ["O", 0.7847, 0.9823, 0.1198], ["O", 0.8036, 0.6751, 0.22], ["Hf", 0.039, 0.8502, 0.9333], ["Hf", 0.5391, 0.9796, 0.7523], ["O", 0.4156, 0.335, 0.8249], ["Hf", 0.4275, 0.1463, 0.3327], ["O", 0.312, 0.496, 0.1528], ["O", 0.3639, 0.9398, 0.7333], ["Hf", 0.0764, 0.8331, 0.3054], ["O", 0.5347, 0.9971, 0.2762], ["O", 0.9549, 0.2087, 0.441], ["O", 0.585, 0.1687, 0.7338], ["O", 0.2083, 0.8884, 0.018], ["O", 0.5424, 0.4321, 0.6179], ["O", 0.6343, 0.9625, 0.6037], ["Hf", 0.8309, 0.4517, 0.9976], ["O", 0.9559, 0.4781, 0.4033], ["Hf", 0.3039, 0.9927, 0.9123], ["Hf", 0.6121, 0.6705, 0.2072], ["O", 0.4986, 0.1741, 0.1687], ["O", 0.0288, 0.0103, 0.3243], ["N", 0.6828, 0.1848, 0.0475], ["N", 0.2325, 0.7521, 0.2411], ["Hf", 0.8758, 0.3323, 0.3287], ["Hf", 0.132, 0.5892, 0.1531], ["O", 0.684, 0.633, 0.7605], ["O", 0.448, 0.3427, 0.3374], ["O", 0.9258, 0.8425, 0.4241], ["Hf", 0.3376, 0.7756, 0.1025], ["O", 0.9525, 0.0253, 0.9325], ["O", 0.4183, 0.8861, 0.4933], ["O", 0.6343, 0.8149, 0.0917], ["O", 0.2924, 0.1629, 0.662], ["O", 0.0225, 0.6592, 0.2887], ["Hf", 0.0678, 0.5334, 0.8531], ["O", 0.0454, 0.2182, 0.755], ["Hf", 0.568, 0.2561, 0.9093], ["Hf", 0.8678, 0.6623, 0.4], ["O", 0.5867, 0.511, 0.2691], ["N", 0.1897, 0.4052, 0.926], ["O", 0.4737, 0.6454, 0.0625], ["Hf", 0.8605, 0.1339, 0.0613], ["O", 0.4709, 0.6179, 0.4931], ["O", 0.2311, 0.2237, 0.2019], ["Hf", 0.3697, 0.493, 0.9675], ["O", 0.7122, 0.6005, 0.0155], ["O", 0.3044, 0.4192, 0.6015], ["O", 0.5077, 0.3853, 0.0435], ["O", 0.0035, 0.6601, 0.5463], ["O", 0.897, 0.4676, 0.8251], ["Hf", 0.1229, 0.2887, 0.0399], ["Hf", 0.5886, 0.9091, 0.4228], ["Hf", 0.9175, 0.0263, 0.4682], ["Zn", 0.7968, 0.7618, 0.7553], ["O", 0.9658, 0.2042, 0.2061], ["O", 0.6977, 0.3188, 0.3625], ["O", 0.8652, 0.7772, 0.9263], ["O", 0.8546, 0.0826, 0.6403], ["N", 0.2694, 0.0795, 0.395], ["O", 0.4661, 0.7661, 0.2798], ["O", 0.2217, 0.1497, 0.9468], ["O", 0.6835, 0.7624, 0.3829], ["O", 0.9437, 0.2831, 0.9896], ["Hf", 0.6868, 0.156, 0.5787], ["Hf", 0.9953, 0.0512, 0.755], ["Hf", 0.5877, 0.6909, 0.9093], ["Hf", 0.6006, 0.4766, 0.4515], ["O", 0.7477, 0.5648, 0.4868], ["O", 0.1018, 0.4168, 0.1835], ["O", 0.0702, 0.4547, 0.6749], ["O", 0.7705, 0.318, 0.6194], ["N", 0.4345, 0.5992, 0.8332], ["O", 0.1904, 0.8281, 0.4762], ["Hf", 0.4238, 0.2822, 0.6374], ["Hf", 0.1194, 0.1719, 0.3322], ["O", 0.6983, 0.3708, 0.88], ["O", 0.2284, 0.6422, 0.0047], ["Hf", 0.2732, 0.0015, 0.55], ["O", 0.7378, 0.0406, 0.4256], ["Hf", 0.1216, 0.505, 0.5189], ["Zn", 0.9381, 0.3317, 0.6802], ["O", 0.0061, 0.8326, 0.123], ["O", 0.791, 0.3882, 0.1661], ["O", 0.1415, 0.9339, 0.8054], ["O", 0.1589, 0.3408, 0.4121]]}, "run_times": ["r²SCAN and HSE06 on the channel's crystal in our DFT code (4 atoms): 11 s on 16 vCPUs (Intel Xeon).", "melt, quench and vibrations of the glass with PET-MAD, 6 runs (104 atoms): 1,838 to 2,711 s each on 4 vCPUs (AMD EPYC).", "r²SCAN relaxation of the glass in our DFT code, 6 runs (104 atoms): 226 to 675 s each on 16 vCPUs (AMD EPYC, Intel Xeon).", "levels of the glass in our DFT code, once with HSE06 and twice with dielectric-dependent PBE0, 6 runs (104 atoms): 447 to 1,180 s each on 16 vCPUs (AMD EPYC, Intel Xeon).", "melt and quench of the insulator on the channel with PET-MAD, 10 runs (286 atoms): 739 to 1,872 s each on 16 vCPUs (AMD EPYC, Intel Xeon).", "r²SCAN relaxation of the stack in our DFT code, 10 runs (376 atoms): 419 to 1,129 s each on 16 vCPUs (AMD EPYC, Intel Xeon)."]}